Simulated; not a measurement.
{"formula": "BaCaSnSb2", "space_group": "Cmc2_1", "property": "piezoelectric response", "method": {"name": "r²SCAN+rVV10, from the Berry phases and stresses of strained cells, the Born charges and the vibrations at Γ, at 0 K, with the response to a field in r²SCAN", "program": "dft", "known_error": "In our tests of r²SCAN on three crystals like wurtzite, d₃₃ was 2 to 20% from the measured one, and a soft crystal's coefficients, or those whose electrons' and atoms' parts largely cancel, can be much further off."}, "notes": ["The coefficients are the independent ones of one domain, in Voigt's notation, with x along a and y in the plane of a and b. e is for a held strain, and d for a free crystal. Both change sign in the inverted crystal.", "The values leave out spin–orbit coupling.", "The remaining notes are on the crystal's structure and ground state.", "The ground state's two gaps alone don't show whether spin–orbit coupling has inverted the bands.", "With spin–orbit coupling a gap in r²SCAN+rVV10 is usually too narrow, unless the bands are inverted, so it needn't be nearer the real one than the gap without."], "caution": "Some of these results are doubtful; see the notes after them.", "values": {"largest_longitudinal_e_C_per_m2": null, "largest_longitudinal_d_pC_per_N": null, "largest_shear_d_pC_per_N": null, "size_of_hydrostatic_d_pC_per_N": null, "largest_longitudinal_g_mV_m_per_N": null, "largest_thickness_coupling_k2_percent": null, "largest_shear_thickness_coupling_k2_percent": null, "largest_clamped_film_e31f_C_per_m2": null, "largest_harvesting_figure_GPa": null, "e_C_per_m2": null, "d_pC_per_N": null}, "structure": {"cell": {"a": 4.923, "b": 20.054, "c": 7.078}, "sites": [["Ba", "4a", 0, 0.2084, 0], ["Ca", "4a", 0, 0.4261, 0.107], ["Sn", "4a", 0, 0.0443, 0.2737], ["Sb", "4a", 0, 0.1671, 0.5112], ["Sb", "4a", 0, 0.4176, 0.5556]], "relaxed_in": "r²SCAN+rVV10", "starting_structure": "a calculated one from the Open Quantum Materials Database"}, "ground_state": {"method": "r²SCAN+rVV10", "program": "dft", "energy_above_hull_meV_per_atom": 62, "magnetic_order": "none"}, "notes_on_the_results": {"notes": ["The numbers that follow are only as calculated, and are too unsure to count as results. In r²SCAN+rVV10 the least direct gap is only 0.27 eV, under our limit of 0.3 eV, below which the response to a field may not be converged.", "Piezoelectric stress coefficients, with x along a and y in the plane of a and b: e₁₅ = 0.33, e₂₄ = −0.04, e₃₁ = 0.13, e₃₂ = −0.45 and e₃₃ = 0.57 C/m². Strain coefficients, for a free crystal, as calculated but too unsure to count: d₁₅ = 16.7, d₂₄ = −2.8, d₃₁ = 1.8, d₃₂ = −16.8 and d₃₃ = 20.2 pC/N.", "Elastic constants, with the atoms free and no field: C₁₁ = 60.4, C₁₂ = 29.8, C₁₃ = 25.8, C₂₂ = 52.0, C₂₃ = 18.4, C₃₃ = 41.5, C₄₄ = 12.8, C₅₅ = 19.9 and C₆₆ = 21.4 GPa.", "The longitudinal e is largest in size along c, at +0.57 C/m². Of that, +0.05 comes from the electrons with the atoms held, and +0.52 from the atoms' shifts, to which the vibration at 117 cm⁻¹ (39% Sn, 30% Ca and 26% Sb, by kinetic energy) gives +0.32.", "A plate's most nearly longitudinal thickness vibration has a coupling k² of up to 3.5%, with the plate's normal along c. Along it, the static permittivity with the cell held is 25.1, and the stiffness against stretching is 41 GPa. A shear thickness vibration's k² is up to 5.6%, with the normal along (x, y, z) = (0.00, 0.57, 0.82). Its motion is along (x, y, z) = (0.00, 0.79, −0.62), with an e of 0.41 C/m² in size and a stiffness at zero field of 13.9 GPa. The static permittivity along that normal is 23.3.", "In a film that its substrate holds in the plane, the transverse coefficient e₃₁,f, which is the charge on its faces for a stretch in the plane, is up to 0.71 C/m² in size, with the film's normal along c. With that normal, e₃₁,f is −0.71 C/m² for a stretch along (x, y, z) = (0.00, 1.00, 0.00), against −0.23 for one across that. Of the −0.71, −0.37 comes from the electrons with the atoms held, and −0.34 from the atoms' shifts, to which the vibration at 151 cm⁻¹ (52% Ca and 40% Sb, by kinetic energy) gives −0.34. The harvesting figure e₃₁,f²/ε is up to 2.2 GPa, with the normal along c, where the film's relative permittivity is 26.0.", "In size, the largest longitudinal d is 20.2 pC/N, along c. The largest voltage coefficient g of a plate with electrodes on its faces, which is d over the free crystal's permittivity, both along its normal, is 83.5 mV m/N, along c. The largest shear coefficient of any cut is 29.0 pC/N in size, with the field along (x, y, z) = (0.00, 0.57, 0.82), and the shear in a plane that contains the field. The hydrostatic coefficient, which is the polarisation that an equal pressure on all sides gives, is 5.1 pC/N in size. For a field along the polar axis, in whichever sense gives the larger result, the least of the three principal strain coefficients is −16.8 pC/N.", "A run warned that its k-mesh is coarse for the Berry phase, since the states at two neighbouring points overlap by only 0.45. So e and the figures that follow from it may be off, by an amount that we haven't tested.", "The remaining notes are on the crystal's structure and ground state.", "In r²SCAN+rVV10, a gap as narrow as this crystal's is often half the real one, or less."]}, "run_times": {"this_property": ["r²SCAN+rVV10 finite-difference Γ-point phonons with their ground state (10 atoms, 144 k-points): 3.5 min on 16 vCPUs (Intel Xeon).", "r²SCAN DFPT permittivity and Born charges with their ground state (10 atoms, 144 k-points, 972-point k-mesh for the density and further k-points of its own for the field's response): 7.3 min on 16 vCPUs (Intel Xeon).", "r²SCAN+rVV10 single point with Berry-phase polarisation, 7 runs (10 atoms, 567 k-points): 37 to 75 s each on 16 vCPUs (Intel Xeon), summing to 7.4 min.", "Together these used 4.8 vCPU-hours."]}}